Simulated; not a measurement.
{"subject": "A step of wet etching: the Sc–N bond of Sc(OH)F(H₂O)–NHSc(OH)₂(H₂O), attacked in water by F⁻, with 3 further water molecules", "context": "The cluster is a free molecule that stands for one site of ScN, with no lattice to hold it. A metal starts with at most four neighbours here, fewer than it has in many solids, and so may react far more easily than its film. Its levels include its uptake of water, which is taken to be fast, so they aren't like for like with a nonmetal's. It can take up only the case's own few waters, which it shares with any second metal, so it may still have too few. The etchant is met in ammonium fluoride and buffered HF. Clusters and etchants are crossed systematically, so this needn't be a workable etch, and one step's rate isn't a film's etch rate.", "cluster_smiles": "[OH][Sc]([OH])(<-[OH2])[NH:2][Sc:1]([OH])(<-[OH2])[F]", "etchant_smiles": "[F-:3]", "numbered_atoms": "1 is the centre, 2 leaves it, and 3 or an atom like it attacks. Protons on N, O, S and halogens are free to move, so the names are of the starting forms.", "total_charge": -1, "method": {"search": "A learned potential (OrbMol-v2), with a correction for the solvent that we fitted to DFT, searched at random for the complexes, intermediates and saddles, with protons passing directly or by way of the other molecules. It kept only paths on which the named etchant breaks the named bond, though a water may bind the centre too, and which leave the cluster's other bonds whole. So an attack by another of the molecules, on another bond or on a capping group may be faster. It also left out structures with a further bridge to a metal, which can be much lower. Most of that search ran on a quicker network that we taught to copy the potential, which then refined the lowest. A second search tried more of the waters on each metal, and other ways of sharing them and their protons, at the minima and saddles of the likelier paths, and a third did so again at those that then seemed to decide the barrier. DFT converged those that seemed clearly lower, and ωB97M-V chose among them. B3LYP-D4 binds each of a metal's ligands about 10 kJ/mol more weakly than ωB97M-V. That, and its liking for H₃O⁺, were then allowed for in choosing those forms, the paths and the side wells. All structures are closed shells, so no path by way of radicals, or of the solid's own electrons and holes, was searched.", "structures_and_vibrations": "B3LYP-D4 in PySCF, in a C-PCM continuum of water with SMD's radii (but at least 2 Å for metals), then converged the lowest candidates, followed each saddle downhill to both its ends by relaxations in short steps, and gave the vibrations, by differences of its forces. Its basis is def2-SVP on H to F, and def2-TZVP on heavier atoms without the main groups' f functions, with diffuse functions on N, chalcogens and halogens. Every structure, vibration and energy here is from DFT or beyond. ", "energies": "Final energies are single points by PySCF, in the def2-TZVPD basis with density fitting, in SMD's continuum of water at 25 °C, with SMD18's radii for Br and I and at least 2 Å for each metal. Elements past Kr have def2's scalar-relativistic core potentials, and there is no other relativity, no spin–orbit coupling and no counterpoise correction. The second continuum is C-PCM, with 1.2 times the van der Waals radii (1.32 Å for H, and at least 2.4 Å for metals) and no surface tensions. The values in a vacuum are on the same structures. There most ions with two or more negative charges don't bind their last electrons, which only the basis holds in. CCSD(T) is a composite estimate of its basis limit in a vacuum, with ωB97M-V's solvation energy added: Hartree–Fock in quadruple zeta, MP2's correlation extrapolated from triple and quadruple zeta (both by PySCF), and Psi4's DLPNO-CCSD(T) less its local MP2 in triple zeta, with its normal cut-offs, but for a tight one on pairs and looser ones on triples. The bases are jun-cc-pV(n+d)Z for H, B to F and Al to Cl, cc-pwCVnZ for the d block, and aug-cc-pwCVnZ less its highest diffuse shell for the heavier p block, with core potentials from Cu on. The d block's outer cores and the heavier p block's d shells are correlated, and other cores are frozen. On 14 small reactions of ours, the local approximation was 0.014 eV (0.6% of their mean size) from canonical CCSD(T) on average, and at most 0.04 eV (3%), and bound every complex a little too weakly.", "charges_and_bond_orders": "Charges, Wiberg's bond orders (both in intrinsic atomic orbitals) and frontier levels are ωB97M-V's in SMD. Atoms are numbered by their lines in that point's own structure, and angles are in degrees.", "free_energies": "A free energy adds to each method's energy the zero-point and thermal terms of a rigid rotor and harmonic oscillator, with Grimme's free-rotor entropy for soft modes, at 1 mol/L. Each state is the lowest arrangement that was found for it, with no symmetry number or entropy of conformers, so values are for one bond. Changes of conformer and of hydrogen bonds, the moves of protons away from an intermediate's centre or within the reactants' and products' complexes, and a metal's uptake of water are all taken to be fast.", "barriers_and_rates": "The barrier is the largest rise in free energy along the path, from the separate reactants, their complex, or any intermediate that is reached before that rise's top. B3LYP-D4, with estimated thermal terms, judges which minima off the path are so reached. But where such a minimum seemed deep enough to raise the barrier, and its way in lay within about 30 kJ/mol of that top, ωB97M-V at 25 °C settles it for all methods. Every method's barrier is along the path that is lowest by ωB97M-V, which needn't be its own lowest. Rates are Eyring's, with no tunnelling or recrossing. The continuum is that of pure water at 25 °C at every temperature, which is a rough stand-in for a hot or concentrated bath, and its own entropy is counted in the energy. Bringing molecules together costs a gas's entropy here, so a barrier from the separate reactants probably grows too fast with temperature, by roughly 15 kJ/mol in 100 K, and these rates give no reliable activation energy."}, "known_errors": "These calculations missed their check against measurements, in every method. On 31 measured rates of molecules in water, ωB97M-V's barriers are 13 kJ/mol (17%) off on average, which is over a hundredfold in rate. It orders 49 of 53 clearly different pairs of molecules' rates rightly, but its differences are about as far off as the measured ones are large. Against 19 etch rates of Si, Ge and their compounds, each taken as one site's barrier, it's 27 kJ/mol (30%) off, and orders only 16 of 21 clear pairs rightly, so it doesn't predict selectivities. Its 22 activation energies are 30 kJ/mol (51%) too low on average. No molecule tested an oxidation, fluoride's attack on Si, or any bond of Si or Ge but Si–O, and nothing tested HfO₂, ZrO₂, a low-k film or any III–V compound but AlN. For metals, ωB97M-V's barriers are 15 kJ/mol (29%) too low on average for eight exchanges on dissolved Al and Ga. Against nine etch rates of metals' oxides they are 44 (54%) too low, and order only 8 of 14 clear pairs rightly. In our own tests, three new searches in place of the one, with an earlier and less thorough way of following them up, moved 102 barriers by 4 kJ/mol (6%) on average, 13 of them by over 10, and by at most 26. Converging and vibrating the structures again in a triple-zeta basis on every atom moved 21 smaller cases' barriers by 1.2 kJ/mol (1.4%) on average, and by at most 4. The forces leave out the grid's response. Adding it, on a finer grid, moved 34 structures' free energies by 0.3 kJ/mol on average (0.4% of a typical barrier), and by at most 3.", "separate_reactants": {"about": "The zero of every level is the cluster alone at 1 mol/L, and the etchant together with its waters at 1 mol/L, each in the continuum. The cluster's form has NH₂(Sc)(Sc) and OH(Sc) in place of the named form's NH(Sc)(Sc) and OH₂(Sc), since none was found that is clearly lower by ωB97M-V. Its metal has taken up no more water there, so the other levels include any that it then binds.", "cluster": {"centre": "Sc6", "centre's_charge": 1.5, "centre's_neighbours": [{"atoms": "Sc6–N5", "group": "NH₂(Sc), which leaves", "length_ang": 2.169, "bond_order": 0.47, "charge": -1.04, "hydrogen_bonds_accepted": 0}, {"atoms": "Sc6–O7", "group": "OH", "length_ang": 1.941, "bond_order": 0.81, "charge": -0.92, "hydrogen_bonds_accepted": 0, "angle_from_the_leaving_atom": 107}, {"atoms": "Sc6–O8", "group": "OH", "length_ang": 2.007, "bond_order": 0.61, "charge": -0.88, "hydrogen_bonds_accepted": 1, "angle_from_the_leaving_atom": 104}, {"atoms": "Sc6–F9", "group": "F", "length_ang": 1.923, "bond_order": 0.66, "charge": -0.62, "hydrogen_bonds_accepted": 0, "angle_from_the_leaving_atom": 109}], "highest_filled_eV": -10.675, "lowest_empty_eV": 0.479}, "etchant_with_its_waters": {"molecules": "F⁻ + 3 H₂O", "highest_filled_eV": -11.043, "imaginary_modes_counted_as_real_per_cm": ["44i"]}}, "mechanism": "binding first: the metal takes a new group, beside its waters or in place of one, and the bond breaks afterwards", "lowest_path_found": [{"point": "the reactants' complex", "molecules": "Sc₂H₁₄NO₈F + F⁻", "free_energy_at_25_C_kJ_per_mol": {"ωB97M-V": -59.8, "PBE0-D3(BJ)": -41.1, "r²SCAN-D4": -60.8, "LC-ωPBE-D3(BJ)": -45.9, "ωB97M-V in C-PCM": -88.9}, "energy_without_thermal_terms_by_ωB97M-V_kJ_per_mol": -158.1, "centre": "Sc6", "centre's_charge": 1.38, "centre's_neighbours": [{"atoms": "Sc6–N5", "group": "NH₂(Sc), which leaves", "length_ang": 2.256, "bond_order": 0.38, "charge": -1.04, "hydrogen_bonds_accepted": 0}, {"atoms": "Sc6–O7", "group": "OH₂", "length_ang": 2.216, "bond_order": 0.33, "charge": -0.74, "hydrogen_bonds_accepted": 0, "angle_from_the_leaving_atom": 89}, {"atoms": "Sc6–O8", "group": "OH", "length_ang": 1.994, "bond_order": 0.73, "charge": -0.94, "hydrogen_bonds_accepted": 0, "angle_from_the_leaving_atom": 91}, {"atoms": "Sc6–F9", "group": "F", "length_ang": 1.972, "bond_order": 0.6, "charge": -0.65, "hydrogen_bonds_accepted": 0, "angle_from_the_leaving_atom": 170}, {"atoms": "Sc6–O11", "group": "OH₂", "length_ang": 2.289, "bond_order": 0.28, "charge": -0.77, "hydrogen_bonds_accepted": 0, "angle_from_the_leaving_atom": 88}, {"atoms": "Sc6–O12", "group": "OH₂", "length_ang": 2.188, "bond_order": 0.35, "charge": -0.74, "hydrogen_bonds_accepted": 0, "angle_from_the_leaving_atom": 82}]}, {"point": "saddle 1", "what": "Between the two ends of its descents, Sc6–F10 forms.", "unstable_mode_per_cm": "120i", "that_mode_mostly_changes": ["Sc6–F10"], "free_energy_at_25_C_kJ_per_mol": {"ωB97M-V": -35.6, "PBE0-D3(BJ)": -5.7, "r²SCAN-D4": -32.0, "LC-ωPBE-D3(BJ)": -14.7, "ωB97M-V in C-PCM": -59.3}, "energy_without_thermal_terms_by_ωB97M-V_kJ_per_mol": -130.6, "centre": "Sc6", "centre's_charge": 1.36, "centre's_neighbours": [{"atoms": "Sc6–N5", "group": "NH₂(Sc), which leaves", "length_ang": 2.206, "bond_order": 0.46, "charge": -1.0, "hydrogen_bonds_accepted": 0}, {"atoms": "Sc6–O7", "group": "OH", "length_ang": 2.064, "bond_order": 0.54, "charge": -0.94, "hydrogen_bonds_accepted": 1, "angle_from_the_leaving_atom": 85}, {"atoms": "Sc6–O8", "group": "OH", "length_ang": 1.973, "bond_order": 0.78, "charge": -0.92, "hydrogen_bonds_accepted": 0, "angle_from_the_leaving_atom": 104}, {"atoms": "Sc6–F9", "group": "F", "length_ang": 1.997, "bond_order": 0.52, "charge": -0.66, "hydrogen_bonds_accepted": 1, "angle_from_the_leaving_atom": 88}, {"atoms": "Sc6–F10", "group": "F", "length_ang": 2.65, "bond_order": 0.13, "charge": -0.69, "hydrogen_bonds_accepted": 3, "angle_from_the_leaving_atom": 99}, {"atoms": "Sc6–O11", "group": "OH₂", "length_ang": 2.295, "bond_order": 0.26, "charge": -0.74, "hydrogen_bonds_accepted": 0, "angle_from_the_leaving_atom": 160}]}, {"point": "intermediate 1", "what": "an intermediate with the bond whole, and a new group other than water on the metal", "molecules": "Sc₂H₁₂NO₇F₂⁻ + H₂O", "free_energy_at_25_C_kJ_per_mol": {"ωB97M-V": -86.9, "PBE0-D3(BJ)": -68.2, "r²SCAN-D4": -87.6, "LC-ωPBE-D3(BJ)": -73.0, "ωB97M-V in C-PCM": -123.4}, "energy_without_thermal_terms_by_ωB97M-V_kJ_per_mol": -181.0, "centre": "Sc6", "centre's_charge": 1.38, "centre's_neighbours": [{"atoms": "Sc6–N5", "group": "NH₂(Sc), which leaves", "length_ang": 2.266, "bond_order": 0.37, "charge": -1.04, "hydrogen_bonds_accepted": 0}, {"atoms": "Sc6–O7", "group": "OH₂", "length_ang": 2.271, "bond_order": 0.27, "charge": -0.76, "hydrogen_bonds_accepted": 0, "angle_from_the_leaving_atom": 92}, {"atoms": "Sc6–O8", "group": "OH", "length_ang": 2.043, "bond_order": 0.59, "charge": -0.91, "hydrogen_bonds_accepted": 1, "angle_from_the_leaving_atom": 92}, {"atoms": "Sc6–F9", "group": "F", "length_ang": 1.965, "bond_order": 0.6, "charge": -0.65, "hydrogen_bonds_accepted": 0, "angle_from_the_leaving_atom": 92}, {"atoms": "Sc6–F10", "group": "F", "length_ang": 1.99, "bond_order": 0.56, "charge": -0.66, "hydrogen_bonds_accepted": 0, "angle_from_the_leaving_atom": 164}, {"atoms": "Sc6–O11", "group": "OH₂", "length_ang": 2.268, "bond_order": 0.29, "charge": -0.75, "hydrogen_bonds_accepted": 0, "angle_from_the_leaving_atom": 79}]}, {"point": "saddle 2", "what": "Between the two ends of its descents, Sc6–N5 breaks and H23 moves from O11 to N5.", "unstable_mode_per_cm": "134i", "that_mode_mostly_changes": ["N5–Sc6", "N5–H23"], "free_energy_at_25_C_kJ_per_mol": {"ωB97M-V": -40.4, "PBE0-D3(BJ)": -17.0, "r²SCAN-D4": -42.2, "LC-ωPBE-D3(BJ)": -24.0, "ωB97M-V in C-PCM": -71.4}, "energy_without_thermal_terms_by_ωB97M-V_kJ_per_mol": -125.2, "centre": "Sc6", "centre's_charge": 1.4, "centre's_neighbours": [{"atoms": "Sc6–N5", "group": "NH₂(Sc), which leaves", "length_ang": 2.805, "bond_order": 0.14, "charge": -1.01, "hydrogen_bonds_accepted": 1}, {"atoms": "Sc6–O7", "group": "OH", "length_ang": 2.087, "bond_order": 0.48, "charge": -0.92, "hydrogen_bonds_accepted": 1, "angle_from_the_leaving_atom": 90}, {"atoms": "Sc6–O8", "group": "OH", "length_ang": 2.031, "bond_order": 0.58, "charge": -0.91, "hydrogen_bonds_accepted": 1, "angle_from_the_leaving_atom": 82}, {"atoms": "Sc6–F9", "group": "F", "length_ang": 1.944, "bond_order": 0.64, "charge": -0.63, "hydrogen_bonds_accepted": 0, "angle_from_the_leaving_atom": 171}, {"atoms": "Sc6–F10", "group": "F", "length_ang": 1.979, "bond_order": 0.56, "charge": -0.66, "hydrogen_bonds_accepted": 0, "angle_from_the_leaving_atom": 81}, {"atoms": "Sc6–O11", "group": "OH₂", "length_ang": 2.268, "bond_order": 0.26, "charge": -0.77, "hydrogen_bonds_accepted": 0, "angle_from_the_leaving_atom": 62}], "other_changing_bonds": [{"atoms": "N5–H23", "length_ang": 1.677, "bond_order": 0.16}, {"atoms": "O11–H23", "length_ang": 1.025, "bond_order": 0.66}]}, {"point": "the products' complex", "molecules": "ScH₇O₄F₂ + ScH₇NO₄⁻", "free_energy_at_25_C_kJ_per_mol": {"ωB97M-V": -146.8, "PBE0-D3(BJ)": -125.0, "r²SCAN-D4": -148.2, "LC-ωPBE-D3(BJ)": -133.7, "ωB97M-V in C-PCM": -182.6}, "energy_without_thermal_terms_by_ωB97M-V_kJ_per_mol": -230.7, "centre": "Sc6", "centre's_charge": 1.37, "centre's_neighbours": [{"atoms": "Sc6–N5", "group": "NH₃(Sc), which leaves", "length_ang": 6.085, "bond_order": 0, "charge": -0.82, "hydrogen_bonds_accepted": 0}, {"atoms": "Sc6–O7", "group": "OH", "length_ang": 2.014, "bond_order": 0.67, "charge": -0.97, "hydrogen_bonds_accepted": 0}, {"atoms": "Sc6–O8", "group": "OH₂", "length_ang": 2.231, "bond_order": 0.3, "charge": -0.76, "hydrogen_bonds_accepted": 0}, {"atoms": "Sc6–F9", "group": "F", "length_ang": 1.969, "bond_order": 0.58, "charge": -0.66, "hydrogen_bonds_accepted": 0}, {"atoms": "Sc6–F10", "group": "F", "length_ang": 1.964, "bond_order": 0.59, "charge": -0.65, "hydrogen_bonds_accepted": 0}, {"atoms": "Sc6–O11", "group": "OH₂", "length_ang": 2.243, "bond_order": 0.31, "charge": -0.76, "hydrogen_bonds_accepted": 0}, {"atoms": "Sc6–O13", "group": "OH₂", "length_ang": 2.225, "bond_order": 0.31, "charge": -0.75, "hydrogen_bonds_accepted": 0}]}], "barrier": {"at_25_C_kJ_per_mol": {"ωB97M-V": 46.5, "PBE0-D3(BJ)": 51.2, "r²SCAN-D4": 45.4, "LC-ωPBE-D3(BJ)": 49.0, "ωB97M-V in C-PCM": 52.0}, "range_over_the_methods_kJ_per_mol": 6.6, "that_range_as_percent_of_ωB97M-V's_barrier": 14, "by_ωB97M-V_it_runs": "from intermediate 1 to saddle 2", "its_parts_by_ωB97M-V_kJ_per_mol": {"energy_in_a_vacuum": 90.3, "the_continuum": -34.5, "zero_point_energy": -7.5, "thermal_enthalpy": 1.2, "minus_T_times_entropy": -2.9}, "the_same_rise_by_the_structures'_B3LYP-D4_kJ_per_mol": 54.5}, "rates": [{"celsius": 25, "barrier_by_ωB97M-V_kJ_per_mol": 46.5, "log10_of_the_rate_per_second_with_1_mol_per_L_of_etchant": {"ωB97M-V": 4.6, "PBE0-D3(BJ)": 3.8, "r²SCAN-D4": 4.8, "LC-ωPBE-D3(BJ)": 4.2, "ωB97M-V in C-PCM": 3.7}}, {"celsius": 80, "barrier_by_ωB97M-V_kJ_per_mol": 46.1, "log10_of_the_rate_per_second_with_1_mol_per_L_of_etchant": {"ωB97M-V": 6.0, "PBE0-D3(BJ)": 5.3, "r²SCAN-D4": 6.2, "LC-ωPBE-D3(BJ)": 5.7, "ωB97M-V in C-PCM": 5.2}}], "net_reaction": {"about": "That bond's reaction with the neutral reagent, between separate molecules in the continuum with no explicit water, each at 1 mol/L but for water, which is pure. The form of [OH][Sc]([OH])(<-[OH2])[NH][Sc]([OH])(<-[OH2])[F] that is used has NH₂(Sc)(Sc) and OH(Sc) in place of the named form's NH(Sc)(Sc) and OH₂(Sc), since none was found that is clearly lower by ωB97M-V. The form of [NH2][Sc]([OH])([OH])<-[OH2] that is used has NH₃(Sc) and OH(Sc) in place of the named form's NH₂(Sc) and OH₂(Sc), since none was found that is clearly lower by ωB97M-V. Against eight measured equilibria, ωB97M-V's net reactions are 28 kJ/mol (109%) too favourable for the four in which HF replaces a borate's OH, and 6 (47%) off on average for the rest. Against the NBS tables (Wagman et al., J. Phys. Chem. Ref. Data 11, Suppl. 2, 1982), ωB97M-V in SMD hydrates a lone HF 14 kJ/mol (43%) too weakly, and a water 4 kJ/mol (16%) too strongly, which by itself makes the side with HF too high.", "smiles": "F + [OH][Sc]([OH])(<-[OH2])[NH][Sc]([OH])(<-[OH2])[F] >> [NH2][Sc]([OH])([OH])<-[OH2] + [OH][Sc](<-[OH2])([F])[F]", "free_energy_at_25_C_kJ_per_mol": {"ωB97M-V": -117.8, "PBE0-D3(BJ)": -109.8, "r²SCAN-D4": -116.9, "LC-ωPBE-D3(BJ)": -118.2, "CCSD(T)": -114.5, "ωB97M-V in C-PCM": -110.2}, "energy_without_thermal_terms_by_ωB97M-V_kJ_per_mol": -102.0}, "starts_in_the_search": 11730, "series": ["M(OH)F(H₂O)–NHM(OH)₂(H₂O), in which what changes is the element M", "Sc(OH)F(H₂O)–NHSc(OH)₂(H₂O) with each etchant"], "structures_ang": {"the separate cluster": ["O 1.327 1.526 -0.744", "Sc -0.676 1.460 -0.039", "O -0.676 1.663 1.877", "O -1.820 2.627 -1.067", "N -1.142 -0.612 -0.414", "Sc 0.516 -1.972 -0.096", "O 0.380 -2.625 1.726", "O 2.148 -0.828 -0.343", "F 0.435 -3.358 -1.425", "H 1.531 1.845 -1.637", "H -1.062 2.280 2.512", "H -2.360 3.394 -0.833", "H -1.482 -0.716 -1.378", "H -1.925 -0.901 0.185", "H 0.114 -3.496 2.053", "H 1.775 0.596 -0.621", "H 2.917 -0.884 0.242"], "the reactants' complex": ["O 1.216 1.655 1.913", "Sc -0.502 0.531 1.758", "O 0.481 -1.196 2.195", "O -1.681 1.345 3.132", "N -0.499 1.173 -0.323", "Sc 0.971 0.127 -1.677", "O -0.729 -0.850 -2.709", "O 0.953 1.654 -2.959", "F 2.422 -0.853 -2.583", "F -1.844 -2.220 -0.909", "O 0.699 -1.753 -0.399", "O 2.410 0.868 -0.204", "O -2.282 -0.681 1.075", "H 1.747 1.575 2.718", "H -0.017 -1.938 2.566", "H -1.324 -0.264 -3.201", "H -1.365 2.016 3.754", "H -1.422 1.092 -0.759", "H -1.300 -1.396 -2.076", "H 1.516 1.625 -3.746", "H -2.148 -1.310 0.296", "H 0.735 -1.605 0.593", "H -0.220 -2.097 -0.541", "H 2.015 1.197 0.692", "H 3.182 0.321 0.005", "H -2.744 -1.189 1.758", "H -0.270 2.171 -0.370"], "saddle 1": ["O -2.310 -1.848 1.792", "Sc -1.517 -1.058 0.147", "O -3.166 -0.590 -0.859", "O -0.345 -0.562 -1.749", "N -0.961 0.950 0.860", "Sc 1.076 1.657 0.395", "O 0.349 1.958 -1.513", "O 1.101 3.518 1.050", "F 1.706 0.662 2.008", "F 2.056 -0.550 -0.697", "O 3.240 1.647 -0.368", "O 0.538 -1.664 1.056", "O -1.281 -3.125 -0.797", "H -3.265 -1.921 1.925", "H -4.053 -0.668 -0.483", "H -0.249 0.441 -1.808", "H 0.599 -0.790 -1.560", "H -1.094 0.980 1.875", "H 0.954 2.211 -2.224", "H 1.422 3.723 1.940", "H -0.704 -3.195 -1.575", "H 3.436 2.200 -1.140", "H 3.121 0.720 -0.703", "H 1.223 -1.414 0.374", "H 0.775 -1.052 1.781", "H -1.011 -3.848 -0.208", "H -1.638 1.619 0.482"], "intermediate 1": ["O -3.683 -0.642 0.066", "Sc -1.736 -0.429 0.416", "O -0.877 0.195 2.153", "O -1.283 -2.396 0.756", "N -0.347 -0.398 -1.244", "Sc 1.873 -0.558 -0.817", "O 1.582 0.055 1.350", "O 2.168 1.439 -1.131", "F 2.250 -1.154 -2.652", "F 3.652 -1.133 -0.134", "O 1.140 -2.594 -0.138", "O -1.988 1.792 0.023", "O 0.381 2.990 0.015", "H -4.300 0.098 -0.012", "H -1.070 1.078 2.498", "H 2.080 -0.501 1.967", "H -1.849 -3.103 0.417", "H -0.543 -1.199 -1.852", "H 0.644 0.135 1.733", "H 2.280 1.737 -2.045", "H 1.077 2.395 -0.417", "H 1.694 -3.051 0.511", "H 0.191 -2.592 0.239", "H -1.108 2.274 0.008", "H -2.441 2.035 -0.799", "H 0.679 3.102 0.931", "H -0.467 0.425 -1.840"], "saddle 2": ["O -0.052 -1.766 2.438", "Sc 0.274 -0.011 1.509", "O -1.797 -0.253 0.712", "O 0.087 1.911 0.315", "N 1.249 -0.817 -0.239", "Sc 0.091 -0.233 -2.727", "O -1.767 -0.033 -1.796", "O 0.601 1.664 -2.210", "F -0.643 -0.115 -4.523", "F 1.881 -0.804 -3.349", "O -0.111 -2.351 -1.940", "O 1.888 0.635 2.504", "O -0.927 1.253 3.051", "H 0.618 -2.106 3.046", "H 0.576 2.666 0.671", "H -2.276 0.753 -2.040", "H 0.315 1.864 -0.678", "H 1.848 -1.606 0.026", "H -1.825 -0.170 -0.328", "H -2.220 -1.095 0.932", "H -0.593 1.249 3.961", "H -1.005 -2.551 -1.620", "H 0.387 -1.931 -1.149", "H 1.876 0.986 3.405", "H 1.493 1.966 -2.431", "H -1.873 1.049 3.121", "H 1.904 -0.151 -0.660"], "the products' complex": ["O -1.533 1.387 0.430", "Sc 0.358 1.944 -0.094", "O 1.418 0.654 -1.262", "O 1.136 1.171 1.642", "N -0.626 2.681 -2.112", "Sc -0.348 -2.706 0.702", "O -0.979 -3.803 -0.865", "O 1.340 -1.762 -0.412", "F -1.739 -3.193 2.007", "F 1.016 -3.954 1.366", "O 0.167 -1.126 2.208", "O 0.982 3.831 0.114", "O -1.619 -1.118 -0.200", "H -1.791 1.448 1.361", "H -0.481 -0.981 2.912", "H -1.313 3.423 -1.952", "H 2.083 1.223 1.832", "H -1.120 1.932 -2.604", "H -0.554 -4.649 -1.058", "H 0.057 3.059 -2.774", "H 2.228 -1.958 -0.080", "H 1.370 -0.799 -0.765", "H 0.574 -0.207 1.991", "H 1.427 4.103 0.929", "H -1.609 -0.129 0.053", "H 1.386 0.694 -2.228", "H -1.831 -1.167 -1.143"]}, "run_times": ["search by a learned potential (OrbMol-v2) plus a model of solvation (27 atoms): 900 s on 32 vCPUs (AMD EPYC).", "convergence of saddles, with the descents to their ends, by B3LYP-D4 in C-PCM water, in PySCF, 4 runs (27 atoms): 903 to 1,564 s each on 16 vCPUs (AMD EPYC, Intel Xeon).", "relaxation of the lowest candidates by B3LYP-D4 in C-PCM water, in PySCF, 4 runs (27 atoms): 549 to 704 s each on 16 vCPUs (AMD EPYC, Intel Xeon).", "search by a learned potential (OrbMol-v2) plus a model of solvation, 10 runs (10 to 27 atoms): 44 to 1,542 s each on 16 vCPUs (AMD EPYC, Intel Xeon).", "vibrations by B3LYP-D4 in C-PCM water, in PySCF, 6 runs (27 atoms): 762 to 1,520 s each on 32 vCPUs (AMD EPYC, Intel Xeon).", "def2-TZVPD single points in PySCF, in four functionals in SMD water, and in ωB97M-V also in C-PCM and a vacuum, 7 runs (27 atoms): 701 to 1,039 s each on 8 vCPUs (AMD EPYC, Intel Xeon).", "relaxation of the lowest candidates by B3LYP-D4 in C-PCM water, in PySCF (17 atoms): 390 s on 8 vCPUs (AMD EPYC).", "vibrations by B3LYP-D4 in C-PCM water, in PySCF (17 atoms): 359 s on 16 vCPUs (AMD EPYC).", "relaxation of the lowest candidates by B3LYP-D4 in C-PCM water, in PySCF, 4 runs (2 to 11 atoms): 12 to 150 s each on 4 vCPUs (AMD EPYC, Intel Xeon).", "vibrations by B3LYP-D4 in C-PCM water, in PySCF, 4 runs (2 to 11 atoms): 7 to 174 s each on 4 vCPUs (AMD EPYC, Intel Xeon).", "search by a learned potential (OrbMol-v2) plus a model of solvation, 2 runs (2 to 8 atoms): 11 to 172 s each on 4 vCPUs (AMD EPYC).", "def2-TZVPD single points in PySCF, in four functionals in SMD water, and in ωB97M-V also in C-PCM and a vacuum, 5 runs (2 to 17 atoms): 11 to 539 s each on 4 vCPUs (AMD EPYC, Intel Xeon)."]}